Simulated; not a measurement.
{"property": "core-level binding energies and their shifts (XPS)", "surface": "Si₀.₅Ge₀.₅(100), with OH on each dimer's Si and H on its Ge, on alternate sides of the row", "species": "SiHMe3 (trimethylsilane), after a reaction on the surface. It is split into C3H10OSi (with OH from the slab, with no bond to the surface) and H (bonded to the surface's Si). Within the adsorbate 1 Si–H bond opened. Within the slab 1 Si–O bond opened.", "structure_from": "r²SCAN+rVV10 in our DFT code relaxed it, after a search with a learned potential. That search was for the whole adsorbate and met this product on the way, so other products may lie lower, and the barrier to it wasn't calculated. In that functional it lies at -0.81 eV from the clean slab and the free adsorbate.", "series": ["Core levels of the products of the adsorption of trimethylsilyl compounds, Me3SiX, on Si₀.₅Ge₀.₅(100), with OH on each dimer's Si and H on its Ge, on alternate sides of the row, changing the group X", "Core levels of the products of the adsorption of the methylsilanes on Si₀.₅Ge₀.₅(100), with OH on each dimer's Si and H on its Ge, on alternate sides of the row, changing the number of methyl groups", "Core levels of the products of the adsorption of SiHMe3 on the hydroxylated (100) faces of Si and Ge, changing the share of Ge", "Core levels of the products of the adsorption of SiHMe3 on Si₀.₅Ge₀.₅(100), changing how the surface is ended"], "slab": "The slab was cut from the bulk crystal, with 7 atomic layers and an H-capped back. The lowest 2 layers and their H are held. The best arrangements from annealing with the learned potential PET-MAD-S were at most 0.01 eV lower in DFT. Here its cell has 29 Si, 28 Ge, 34 H, 4 O and 3 C in all, on 1.22 nm², which makes 0.82 of the added species per nm². The alloy is one random arrangement, with each layer half Ge and every dimer Si–Ge, whereas Ge gathers at a real face.", "definition": "A binding energy is the energy that takes one electron out of that atom's core shell, with the other electrons relaxed and the nuclei held, as in the main line of an X-ray photoelectron spectrum (XPS). It counts from the clean face's vacuum level, with the substrate's own lines held where they are on the clean face, as spectra are aligned in practice. A measured spectrum counts from the sample's Fermi level, and so lies several eV lower, so it's the distances between the lines here, the substrate's included, that compare with one. A shift is this line less the other, so that a positive one is a higher binding energy. Its initial-state part is the change in the depth of the shell's Kohn–Sham level without a hole, and its final-state part is the rest, which is negative where the hole is better screened. Satellites, multiplets and vibrations are left out.", "method": "Plane-wave PAW DFT in VASP 6.6.1, in r²SCAN, HSE06 and PBEsol, all on that one structure, with a cutoff of 450 eV, real-space projectors, Gaussian smearing of 0.05 eV, a shifted 2×2 mesh, and the Coulomb kernel cut off across the vacuum. The PAW files are Si_GW, Ge_d, H, O and C. Each energy is the difference of two self-consistent total energies, with and without the hole (ΔSCF). The hole is spherical and has no spin, and the rest of the core is frozen. The runs have no spin. The electron leaves the slab. Our own classical correction turns the thin slab, with a hole in every cell, into a thick solid with one hole. It treats the hole as a charge in a layered dielectric (after Komsa and Pasquarello, Phys. Rev. Lett. 110, 095505, 2013), whose permittivity is the slab's own answer to a field in r²SCAN. With a hole the bands' fillings are held, with few or no empty bands, so VASP's warnings of too few bands and of their order are expected. The energy is minimised until a step gains under 3 meV, or for at most 16 steps (twice, if those still gain over 30), in PBEsol from the ground state's orbitals, and then in each other functional from the last one's. That aims at the state which grows out of the ground state, though where the hole pulls an empty level down, electrons can drift into it. Ge's 3d shell is in the valence, so a hole in its 3p shell stands in for one in 3d. HSE06 took one point of that mesh, plus r²SCAN's change from there to the whole mesh. Charges are Bader's, from critic2, and count the hole's own. They're only a rough guide to a shift, since a hole makes its atom's basin swell, and the border between two atoms of one element moves easily. So a species' gain of Bader electrons overstates what the hole draws from the slab, most of all where its atom is bonded to the surface. A bond here is a distance within about 0.4 Å of the sum of two covalent radii. For H that is 0.3 Å, so a line's fragment may be named without an H that bridges to the surface.", "scale": "The calculation gives only differences, so each functional is made to match one measured line of each element, which no shift depends on: Si 2p3/2 at 107.1 eV in SiH4 gas (our estimate from the 107.3 eV that Ozaki et al., 2016 give for Si 2p, which we take for the doublet's centre); C 1s at 290.84 eV in CH4 gas (as given by Wang and Chong, 2025); O 1s at 539.9 eV in H2O gas (as given by Ozaki et al., 2016); Ge 3d5/2 at 36.85 eV in GeH4 gas (our estimate from the unresolved doublet's 36.9 eV in Perry and Jolly, 1973, on a later calibration).", "known_errors": "Our lab check was on bare and ended faces of Si, Ge, diamond and SiC, small organic molecules on Si and Ge, and bare III–V faces. r²SCAN missed 31 measured shifts between two lines of one element in one sample by 0.12 eV on average, or 25% of their mean size (HSE06 by 0.12 eV and PBEsol by 0.14 eV), and by 0.6 at most, and had the right sign in 24 of the 25 of 0.2 eV or more. It missed 6 distances between lines of unlike elements by 0.17 eV on average, or 0.06% (HSE06 by 0.16 eV and PBEsol by 0.24 eV), and by 0.3 at most. In a change of those from one species or surface to another it missed by 0.23 eV, or 25% of the changes' mean size. That met our own marks. It had no case like this one, with such a species on this sort of substrate, so these values' errors may be larger. On the molecules by which we chose the PAW files, r²SCAN's shifts differed on average from those of all-electron PySCF, whose whole core relaxes, by 0.18 eV for Si (7%; 6 molecules; 0.11 eV in the final-state part alone), 0.05 eV for C (1%; 10 molecules; 0.03 eV in the final-state part alone), 0.03 eV for O (2%; 8 molecules; 0.05 eV in the final-state part alone) and 0.04 eV for Ge (1%; 5 molecules; 0.10 eV in the final-state part alone). In tests on a few insulators and semiconductors, a line moved by 0.03 eV on average and 0.16 at most with the holes twice as far apart, at the same coverage (21 holes, in PBEsol); by 0.03 eV on average and 0.10 at most with a thicker slab (9 holes, in PBEsol); by 0.01 eV on average and 0.08 at most with a finer k-mesh (15 holes, in PBEsol); by 0.03 eV on average and 0.13 at most with a cutoff of 600 eV and exact projectors (9 holes, in r²SCAN). Between our thin slabs of one compound, the distance of the substrate's own lines from each other varies by up to about 0.4 eV (0.7 in SrTiO₃). No shift of a surface species from a free molecule was checked against measurements, and such a one also has the error of the face's vacuum level. The lines are for this coverage, and include the field of the species in the other cells. In three PBEsol tests outside metals, a quarter of the coverage moved a line by 0.14 to 0.37 eV, or 14 to 27% of the species' change to the vacuum level. A line also depends on its structure: bonds 0.02 Å shorter moved one molecule's Hf 4f by 0.22 eV.", "substrate": {"about": "Its own lines are of a hole on one atom near the clean slab's middle, which is only 6 Å under its outermost atoms, moved by their initial-state shifts to the mean of that element's atoms there.", "binding_energy_eV": {"Si 2p3/2": {"r²SCAN": 103.64, "HSE06": 103.74, "PBEsol": 103.76}, "Ge 3d5/2": {"r²SCAN": 33.32, "HSE06": 33.42, "PBEsol": 33.37}}, "standard_deviation_of_those_atoms'_levels_in_r²SCAN_eV": {"Si": 0.15, "Ge": 0.1}, "electronic_permittivity_in_the_slab's_middle_in_r²SCAN": 12.0, "change_of_the_vacuum_level_from_the_clean_face's_in_r²SCAN_eV": -0.01}, "lines": [{"line": "Si 2p3/2", "atom": "Si1", "which_is": "Si in C3H9Si, bonded to 3 C, and to O of the surface", "atoms_like_it_with_itself": 1, "bond_lengths_ang": {"C": [1.87, 1.87, 1.89], "surface O": [1.65]}, "height_over_the_clean_face's_outermost_heavy_atom_ang": 1.6, "binding_energy_eV": {"r²SCAN": 105.15, "HSE06": 105.19, "PBEsol": 105.1}, "shifts": [{"from": "the substrate's own line", "eV": {"r²SCAN": 1.51, "HSE06": 1.46, "PBEsol": 1.33}, "initial-state_part_in_r²SCAN_eV": -0.55, "final-state_part_in_r²SCAN_eV": 2.06}, {"from": "free SiHMe3's Si bonded to H and 3 C", "eV": {"r²SCAN": -0.82, "HSE06": -0.79, "PBEsol": -0.9}, "initial-state_part_in_r²SCAN_eV": 0.36, "final-state_part_in_r²SCAN_eV": -1.18}], "in_r²SCAN": {"bader_charge_without_and_with_the_hole_e": [2.9, 2.22], "species'_gain_of_bader_electrons_with_the_hole": 0.23, "correction_for_the_hole's_images_already_included_eV": 3.11}}, {"line": "C 1s", "atom": "C2", "which_is": "C in C3H9Si, bonded to 3 H and Si", "atoms_like_it_with_itself": 3, "bond_lengths_ang": {"H": [1.09, 1.09, 1.09], "Si": [1.87]}, "height_over_the_clean_face's_outermost_heavy_atom_ang": 2.7, "binding_energy_eV": {"r²SCAN": 288.69, "HSE06": 288.74, "PBEsol": 288.71}, "shifts": [{"from": "free SiHMe3's C bonded to 3 H and Si", "eV": {"r²SCAN": -1.24, "HSE06": -1.2, "PBEsol": -1.28}, "initial-state_part_in_r²SCAN_eV": -0.09, "final-state_part_in_r²SCAN_eV": -1.15}], "in_r²SCAN": {"bader_charge_without_and_with_the_hole_e": [-0.74, -1.39], "species'_gain_of_bader_electrons_with_the_hole": 0.09, "range_of_the_like_atoms'_initial-state_shifts_from_this_one_eV": [-0.12, 0.16], "correction_for_the_hole's_images_already_included_eV": 3.27}}, {"line": "O 1s", "atom": "O3", "which_is": "surface O bonded to H, and to Si of the species", "atoms_like_it_with_itself": 1, "bond_lengths_ang": {"H": [0.97], "species Si": [1.65]}, "hydrogen_bonds": ["donated to O, 1.88 Å from the H"], "height_over_the_clean_face's_outermost_heavy_atom_ang": 0.2, "binding_energy_eV": {"r²SCAN": 535.95, "HSE06": 535.92, "PBEsol": 535.91}, "in_r²SCAN": {"bader_charge_without_and_with_the_hole_e": [-1.52, null], "correction_for_the_hole's_images_already_included_eV": 2.89}}, {"line": "Si 2p3/2", "atom": "Si4", "which_is": "surface Si bonded to H, Si and 2 Ge", "atoms_like_it_with_itself": 1, "bond_lengths_ang": {"H": [1.49], "Si": [2.36], "Ge": [2.4, 2.44]}, "height_over_the_clean_face's_outermost_heavy_atom_ang": -1.6, "binding_energy_eV": {"r²SCAN": 103.8, "HSE06": 103.89, "PBEsol": 103.88}, "shifts": [{"from": "the substrate's own line", "eV": {"r²SCAN": 0.16, "HSE06": 0.16, "PBEsol": 0.12}, "initial-state_part_in_r²SCAN_eV": -0.06, "final-state_part_in_r²SCAN_eV": 0.22}], "in_r²SCAN": {"bader_charge_without_and_with_the_hole_e": [0.86, -0.26], "correction_for_the_hole's_images_already_included_eV": 2.4}}], "agreement_of_the_functionals": {"shifts_whose_sign_they_agree_on": 4, "shifts_whose_sign_they_disagree_on": 0, "their_mean_span": "0.10 eV, or 11% of the shifts' mean size"}, "clean_face's_top_atoms'_binding_energies_in_r²SCAN_eV": ["O bonded to H and Si, 0.0 Å deep: 536.54", "Si bonded to O and 3 Ge, 1.5 Å deep: 104.56", "Si bonded to O, Si and 2 Ge, 1.6 Å deep: 104.53", "Si bonded to O, 2 Si and Ge, 1.6 Å deep: 104.51"], "structure": {"about": "In Å, with z along the outward normal. The atoms with lines are numbered, and the rest of the species and the slab's nearest atoms follow.", "cell_ang": [[11.067, 0.0, 0.0], [0.0, 11.067, 0.0], [0.0, 0.0, 25.0]], "atoms": ["Si1 0.00 0.00 0.00", "C2 -0.65 1.41 1.04", "O3 0.61 0.59 -1.42", "Si4 1.40 -2.46 -3.18", "C 1.34 -0.88 0.95", "H 1.76 -1.72 0.39", "H 0.96 -1.27 1.90", "H 2.16 -0.20 1.18", "C -1.40 -1.20 -0.40", "H -1.37 -1.50 -1.45", "H -2.36 -0.72 -0.20", "H -1.35 -2.10 0.21", "H -1.41 1.98 0.50", "H -1.10 1.04 1.96", "H 0.15 2.10 1.31", "H 0.72 1.55 -1.46", "H 1.07 -2.13 -1.77", "H -3.90 -1.76 -1.30", "Si 2.31 -0.67 -4.41", "Ge -0.46 -3.43 -4.35", "H -2.11 1.13 -1.73", "Ge 3.11 -4.20 -3.15", "O 0.72 3.42 -1.68", "O -4.79 -1.95 -1.60", "H 3.72 0.64 -1.71", "H 1.33 3.96 -1.17", "H 3.50 -4.56 -1.71", "H -1.84 -5.02 -1.71", "Si 3.60 -1.96 -5.91", "Ge -2.46 1.41 -3.19"]}, "run_times": ["the ground state of a slab in VASP, in PBEsol and then r²SCAN, with its answer to a field (98 atoms): 912 s on 16 vCPUs (AMD EPYC).", "the ground state of a slab in VASP, in PBEsol and then r²SCAN and then HSE06 (98 atoms): 1,628 s on 16 vCPUs (AMD EPYC).", "a core hole of a slab in VASP, in PBEsol and then r²SCAN, 4 runs (98 atoms): 427 to 696 s each on 16 vCPUs (AMD EPYC, Intel Xeon).", "a core hole of a slab in VASP, in PBEsol and then r²SCAN and then HSE06, 4 runs (98 atoms): 852 to 1,644 s each on 16 vCPUs (AMD EPYC)."]}